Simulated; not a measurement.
{"formula": "Mn3NiN", "space_group": "Pm-3m", "property": "orbital make-up of the electronic states", "method": {"name": "r²SCAN, with Löwdin's projections of the states", "program": "our DFT code", "known_error": "In our tests on 61 crystals, our DFT code and VASP agreed within 0.05 eV on a centre and 1 point on a share nine times in ten, but another choice of orbitals often changes a share by 10 to 60% of itself, and typically moves a centre by 0.1 eV, or by 0.3 for an early metal's d and 0.7 for a metal's p."}, "notes": ["Our DFT code projects the states on free atoms' orbitals, made orthogonal by Löwdin's method, and our own script averages over energy, so counts and shares are approximate.", "A shell's centre is the mean energy of the middle 80% of its filled states, over all its element's atoms, and its marks are the means around their 10% and 90% points. Its count includes its share of the bonds, so a formally empty shell has one too.", "What a shell has below the lowest energy that is counted, as in the 2s bands of N, O and F, is left out, so its count can be short.", "Energies are from the Fermi level, and states are counted down to −12 eV. A shell may have gaps between its marks, so its centre is a mean and needn't be a level. Weight in a distant band can pull a mark far out, and the centre too.", "Densities of states are of both spins, and are converged to about 5%, except beside narrow peaks and in dips. Those at the Fermi level are averaged over about 0.1 eV, so beside a steep edge they take in its tail.", "The rest of the states lies in shells that aren't named, such as most elements' outer s, or in no orbital, as between the atoms. Most metals' empty p shells aren't projected on, so their neighbours' counts and shares take in part of that weight.", "The remaining notes are on the crystal's structure and ground state.", "r²SCAN can give a metal moments that are too large, or that the real one lacks, and can choose the wrong order.", "r²SCAN's large moments on Mn made several metals' volumes over 5% too large in our tests."], "caution": "The crystal's structure or ground state is in some doubt; see the notes after the results.", "structure": {"cell": {"a": 3.88}, "sites": [["Mn", "3c", 0, 0.5, 0.5], ["Ni", "1a", 0, 0, 0], ["N", "1b", 0.5, 0.5, 0.5]], "relaxed_in": "r²SCAN", "starting_structure": "a measured one from the Crystallography Open Database"}, "values": {"filled_shells": {"Mn 3d": {"electrons_per_atom": 5.5, "centre_eV": -3.12, "lower_mark_eV": -5.7, "upper_mark_eV": -1.1}, "Ni 3d": {"electrons_per_atom": 8.9, "centre_eV": -1.62, "lower_mark_eV": -3.0, "upper_mark_eV": -0.8}, "N 2p": {"electrons_per_atom": 4.4, "centre_eV": -6.57, "lower_mark_eV": -8.1, "upper_mark_eV": -2.9}}, "states_at_the_fermi_level_per_eV_per_atom": 0.56, "mean_states_per_eV_per_atom_in_ranges_from_the_fermi_level": {"−1.5 to 0 eV": 0.97, "−0.3 to 0 eV": 0.62, "0 to 0.3 eV": 0.36, "0 to 1.5 eV": 0.69}, "shares_at_the_fermi_level_percent": {"Mn 3d": 56, "Ni 3d": 24, "N 2p": 3, "the rest": 17}, "states_at_the_fermi_level_per_eV_per_atom_of_its_element": {"Mn 3d": 0.52, "Ni 3d": 0.66, "N 2p": 0.094}}, "ground_state": {"method": "r²SCAN", "program": "our DFT code", "energy_above_hull_meV_per_atom": 53, "magnetic_order": "antiferromagnetic"}, "notes_on_the_results": {"notes": ["Within 1.5 eV of the Fermi level the density of states, per eV and atom and averaged over about 0.1 eV, is highest (2.84) at the lower end of that range. Within 1.5 eV of the Fermi level it is lowest (0.22) at +0.50 eV.", "The remaining notes are on the crystal's structure and ground state.", "In its magnetic order, a distortion strains the crystal by up to 0.8% and shifts atoms by up to 0.06 Å, which is averaged out in the structure that is given."]}, "run_times": {"this_property": ["Our DFT code, r²SCAN single point with density of states (10 atoms, 405 k-points, 2,601-point k-mesh for the density of states, spin-polarised): 22 s on 16 vCPUs (AMD EPYC)."]}}